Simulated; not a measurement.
{"formula": "Fr3Zn2F8", "space_group": "R-3m", "property": "relaxed structure and formation energy", "method": {"name": "r²SCAN", "program": "dft", "known_error": "On oxides and halides in our tests, it missed measured formation enthalpies by 0.07 eV per atom and volumes by 1% on average."}, "notes": ["A learned potential took the relaxation's first steps, and DFT finished it. No distortion of lower symmetry was looked for, except any that an order of spins or orbitals brings, so the crystal may be unstable against one.", "The values with spin–orbit coupling rest on a further run, with no atom moved and the spins started along c. All the others leave it out.", "The hull is built from a list of measured and predicted phases of these elements, in the same method. Most of those were relaxed by a learned potential and then loosely by DFT, which in a few left the potential's cell as it was.", "The states at the Fermi level are averaged over about 0.1 eV.", "A label such as Fr1 counts that element's sites, in the structure's order.", "The formation energy is relative to bcc Fr (a calculated form, as the solid has never been made), hcp Zn and F₂ molecules.", "Our list of phases has no other structure of this formula, so none was compared.", "Nearly all the compounds of Fr from which the hull is built are copies of like elements' compounds, so a missing competing phase is likelier than usual.", "Francium has no stable isotope, so this crystal is radioactive.", "Without a U, r²SCAN can turn an insulating oxide or halide with moments into a metal.", "r²SCAN can give a metal moments that are too large, or that the real one lacks, and can choose the wrong order."], "caution": "Some of these results are doubtful; see the notes after them.", "values": {"formation_energy_eV_per_atom": -2.511, "energy_above_hull_meV_per_atom": 84, "band_gap_eV": 0.0, "states_at_fermi_level_per_eV_per_atom": 0.74, "unenhanced_sommerfeld_coefficient_mJ_per_K2_per_mol_of_atoms": 1.73, "density_g_per_cm3": 5.63, "volume_Å3_per_atom": 21.59, "magnetic_order": "ferromagnetic", "kind_of_order_is_decided_in_this_method": false, "net_moment_μB_per_formula_unit": 1.0, "formation_energy_with_spin_orbit_eV_per_atom": -2.518, "band_gap_with_spin_orbit_eV": 0.0, "states_at_fermi_level_with_spin_orbit_per_eV_per_atom": 0.68, "dimensions_of_bonding": 3, "is_polar": false, "nearest_neighbours_Å": {"Zn–F": 1.85, "Fr–F": 2.93}, "neighbours": {"Fr1": "12 F (6 at 3.11 and 6 at 3.74 Å)", "Fr2": "10 F (1 at 2.93, 3 at 3.08 and 6 at 3.28 Å)", "Zn": "4 F (1 at 1.85 and 3 at 1.87 Å) [ZnF₄ tetrahedron]", "F1": "1 Zn at 1.85 Å and 4 Fr (1 at 2.93 and 3 at 3.74 Å)", "F2": "1 Zn at 1.87 Å and 4 Fr (1 at 3.08, 1 at 3.11 and 2 at 3.28 Å)"}, "shortest_distances_of_other_pairs_Å": {"Fr–Zn": 3.89}, "lowest_mixture_of_other_formulas": [{"formula": "Fr2ZnF5", "space_group": "P4/mmm", "share_of_atoms": 0.615, "formation_energy_eV_per_atom": -2.501, "structure_is_by_analogy": true}, {"formula": "Fr4Zn3F10", "space_group": "Cmce", "share_of_atoms": 0.327, "formation_energy_eV_per_atom": -2.773, "structure_is_by_analogy": true}, {"formula": "ZnF2", "space_group": "P4_2/mnm", "share_of_atoms": 0.058, "formation_energy_eV_per_atom": -2.591, "structure_is_from": "the Materials Project"}], "energy_above_that_mixture_meV_per_atom": 84}, "structure": {"cell": {"a": 6.479, "c": 23.16}, "sites": [["Fr", "3a", 0, 0, 0], ["Fr", "6c", 0, 0, 0.2066], ["Zn", "6c", 0, 0, 0.4134], ["F", "6c", 0, 0, 0.3333], ["F", "18h", 0.1589, 0.8411, 0.5625]], "relaxed_in": "r²SCAN", "before_relaxation": {"source": "a guess, made by putting other elements into another crystal's structure, with its cell estimated from like compounds, by learned potentials and a fit to DFT's volumes", "space_group": "R-3m", "cell": {"a": 6.438, "c": 23.538}, "sites": [["Fr", "3a", 0, 0, 0], ["Fr", "6c", 0, 0, 0.2015], ["Zn", "6c", 0, 0, 0.404], ["F", "6c", 0, 0, 0.3235], ["F", "18h", 0.1594, 0.8406, 0.5665]]}}, "notes_on_the_results": {"notes": ["The magnetic order is undecided, since a rougher run with opposed spins, which are slight within the atomic spheres, ended near or below parallel spins and wasn't followed up."]}, "run_times": {"relaxation_and_ground_state": ["The learned potential PET-MAD, first guess at the structure, which DFT may not use (13 atoms): 18 s on 4 vCPUs (AMD EPYC).", "r²SCAN single point, 8 runs (13 atoms): from 17 s (108 k-points, light settings) to 73 s (108 k-points, spin-polarised, light settings) on 4 vCPUs (Intel Xeon), summing to 6.4 min.", "r²SCAN single point, 5 runs (spin-polarised): from 18 s (26 atoms, 50 k-points, light settings) to 44 s (26 atoms, 64 k-points, light settings) on 16 vCPUs (Intel Xeon), summing to 2.6 min.", "r²SCAN relaxation, 2 runs (13 atoms, 196 k-points): 86 s (7 steps) and 2.9 min (spin-polarised, 10 steps) on 16 vCPUs (Intel Xeon).", "r²SCAN single point with band energies, 2 runs (13 atoms, 320 k-points, spin-polarised): 36 s (bands at 14 k-points) and 57 s (bands at 90 k-points) on 16 vCPUs (Intel Xeon).", "r²SCAN single point with density of states (13 atoms, 108 k-points, 864-point k-mesh for the density of states, spin-polarised): 35 s on 16 vCPUs (Intel Xeon).", "r²SCAN+SOC single point with density of states (13 atoms, 108 k-points, 864-point k-mesh for the density of states): 3.7 min on 16 vCPUs (Intel Xeon).", "Together these used 3.8 vCPU-hours."]}}